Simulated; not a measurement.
{"formula": "Ce12Re5C15", "space_group": "P-62m", "property": "surface energy and work function", "of": {"face": "(0 0 0 1)", "terminations": ["Ce6Re2C6, with Ce6Re3C9 at 2.64 Å beneath it as cut", "Ce6Re3C9, with Ce6Re2C6 at 2.64 Å beneath it as cut"]}, "method": {"name": "r²SCAN on a slab", "program": "dft", "known_error": "In our r²SCAN tests on four faces of Fe and Ni, work functions were 0.25 to 1.0 eV too low, and Fe's mean surface energy matched measurement; other magnets' are untested."}, "notes": ["Its f electrons can settle in other orbitals than the crystal's, which isn't checked directly. In our tests that moved a metal's surface energy by about 0.1 J/m², and made an oxide's far too high.", "The surface stress is rough: in our test on one face of a metal, it went from 0.8 to 1.9 N/m with the mesh and the thickness.", "The moments are sizes, for each element's outermost atoms, however deep those lie. Each is within a sphere whose radius is about 0.4 of its atom's shortest bond, so a change in that bond at the face changes the value by that alone.", "The slab's two sides differ, so its energy and stress are their means, and any pair of numbers is in the order of the terminations.", "The slab is bare and stoichiometric. A learned potential (PET-OMat) chose its cut and starting positions, from which r²SCAN relaxed it, with its middle held. A reconstruction may have been missed, and no other thickness was tried.", "The values leave out spin–orbit coupling.", "The remaining notes are on the crystal's structure and ground state.", "r²SCAN leaves the 4f electron of trivalent Ce at the Fermi level, which can make an insulator a metal. A partly filled 4f shell has several states in r²SCAN, and a calculation can end in one that is up to 0.1 eV per atom above the lowest.", "r²SCAN can give a metal moments that are too large, or that the real one lacks, and can choose the wrong order."], "caution": "Some of these results are doubtful; see the notes after them.", "values": {"mean_surface_energy_J_per_m2": 1.13, "work_function_eV": [3.01, 2.98], "mean_tensile_surface_stress_averaged_over_directions_N_per_m": 0.6, "outer_atoms_move_out_from_slab_middle_A": [{"Ce": -0.06, "Re": 0.02, "C": -0.06}, {"Ce": -0.03, "Re": -0.21, "C": {"least": -0.05, "greatest": 0.07}}], "moment_within_spheres_of_topmost_atoms_μB": [{"Ce": 0.98}, {"Ce": 0.77}], "their_moment_within_spheres_in_the_crystal_μB": [{"Ce": 0.77}, {"Ce": 0.58}]}, "structure": {"cell": {"a": 10.914, "c": 5.286}, "sites": [["Ce", "3f", 0.2077, 0, 0], ["Ce", "3f", 0.5791, 0, 0], ["Ce", "6k", 0.1872, 0.4606, 0.5], ["Re", "2c", "1/3", "2/3", 0], ["Re", "3g", 0.8502, 0, 0.5], ["C", "3g", 0.2123, 0, 0.5], ["C", "3g", 0.55, 0, 0.5], ["C", "3g", 0.6739, 0, 0.5], ["C", "6j", 0.1862, 0.4716, 0]], "relaxed_in": "r²SCAN", "starting_structure": "a calculated one from the Materials Project", "slab": {"atoms": 64, "thickness_A": 10.6, "surface_cell": {"a": 10.91, "b": 10.91, "gamma": 120.0}}}, "ground_state": {"method": "r²SCAN", "program": "dft", "energy_above_hull_meV_per_atom": 0, "magnetic_order": "ferromagnetic", "kind_of_order_is_decided_in_this_method": false}, "notes_on_the_results": {"notes": ["Those differ slightly, which adds to the error of any difference between the runs, and can by itself fail a check.", "The slab was started in the crystal's magnetic order, and no other was tried, but the spins of some Ce atoms near a face turned over.", "The final run, on a finer mesh than the relaxation's, leaves forces of up to 0.15 eV/Å, so the moves are rough.", "The cut breaks 17.5 Ce–Ce (3.62 to 3.93 Å), 14.5 Ce–C (2.64 to 2.84 Å) and 11.6 Ce–Re (3.32 to 3.33 Å) bonds per nm², for the two new faces together.", "The remaining notes are on the crystal's structure and ground state.", "The magnetic order is undecided, since the lowest states are too close to rank with confidence.", "Spin–orbit coupling takes the ground state's density of states at the Fermi level from 0.68 to 0.87 per eV per atom. So large a change may come from a sharp peak, and is then unreliable."]}, "run_times": {"this_property": ["The learned potential PET-OMat, first guess at the structure, which DFT may not use (32 atoms): 9 s on 4 vCPUs (Intel Xeon).", "The learned potential PET-OMat, screening and relaxations of candidate slabs, 4 runs: from 2.1 min (at most 96 atoms, 1 face) to 7.0 min (at most 96 atoms, 7 faces) on 16 vCPUs (AMD EPYC), summing to 17 min.", "r²SCAN relaxation in a fixed cell, with its SCF unconverged (64 atoms, 16 k-points, spin-polarised, cell with vacuum): 22 min on 16 vCPUs (AMD EPYC).", "r²SCAN relaxation in a fixed cell (64 atoms, 16 k-points, spin-polarised, cell with vacuum, 8 steps): 3.2 h on 32 vCPUs (Intel Xeon).", "r²SCAN single point, with its SCF unconverged, 3 runs (spin-polarised): from 22 min (32 atoms, 396 k-points) to 61 min (64 atoms, 25 k-points, cell with vacuum) on 16 vCPUs, summing to 2.1 h.", "r²SCAN single point, 3 runs (spin-polarised): from 76 min (32 atoms, 396 k-points) to 93 min (32 atoms, 385 k-points) on 32 vCPUs (Intel Xeon), summing to 4.2 h.", "r²SCAN single point (32 atoms, 325 k-points, spin-polarised): 22 min on 16 vCPUs (Intel Xeon).", "r²SCAN relaxation in a fixed cell, 2 runs (64 atoms, spin-polarised, cell with vacuum): 25 min (14 k-points, 12 steps) and 55 min (28 k-points, 9 steps) on 16 vCPUs.", "r²SCAN single point, 2 runs (64 atoms, spin-polarised, cell with vacuum): 16 min (33 k-points) and 27 min (55 k-points) on 16 vCPUs (AMD EPYC).", "Together these used 318 vCPU-hours.", "These runs were for 3 cuts of its faces together."]}}